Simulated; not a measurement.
{"formula": "Th3P4", "space_group": "I-43d", "property": "large polarons", "method": {"name": "r²SCAN, by Fröhlich's model and Feynman's solution of it, from the band masses, the Born charges and the vibrations at Γ", "program": "dft", "known_error": "In our tests on six simple semiconductors and halides, the electrons' coupling lay within 20% of the value that follows from measurements in five (listed by Devreese, arXiv:cond-mat/0004497) and was half of it in CuCl (whose measured phonon we took from memory), and holes, edges of d or f bands and compounds of Pb, Bi or Po weren't tested."}, "notes": ["Spin–orbit coupling is left out. Where an edge is made of the levels of Th, other than s levels, it can change that carrier's mass severalfold, and the other values change with the mass.", "Masses are in electron masses, at the polar phonons' energy from each band edge, and α is the Fröhlich coupling. The model leaves out short-range forces, which can trap a carrier whatever its α.", "Here k is in the reciprocal vectors of the cell that is given.", "The remaining notes are on the crystal's structure and ground state.", "With spin–orbit coupling a gap in r²SCAN is usually too narrow, so it needn't be nearer the real one than the gap without."], "caution": "Some of these results are doubtful; see the notes after them.", "structure": {"cell": {"a": 8.674}, "sites": [["Th", "12a", 0.375, 0, 0.25], ["P", "16c", 0.078, 0.078, 0.078]], "relaxed_in": "r²SCAN", "starting_structure": "a measured one from the Crystallography Open Database"}, "values": {"electron_frohlich_coupling": 0.267, "electron_polaron_binding_meV": 9.6, "electron_polaron_mass_m_e": 0.33, "hole_frohlich_coupling": null, "hole_polaron_binding_meV": null, "hole_polaron_mass_m_e": null, "mean_longitudinal_polar_phonon_meV": 36}, "ground_state": {"method": "r²SCAN", "program": "dft", "energy_above_hull_meV_per_atom": 0, "magnetic_order": "none"}, "notes_on_the_results": {"notes": ["ε∞ is 18.74 and ε₀ is 34.4, and 1/ε∞ − 1/ε₀, as a mean over directions, is 0.0243. The longitudinal polar modes that screen most lie at about 36 meV.", "Electrons, at Γ: the conductivity mass is 0.32, and α uses ⟨√m⟩² = 0.32, over 2 bands. Summed over the polar modes, α is 0.27, and with a mean phonon of 36 meV the length √(ħ/2mω) is 18.3 Å. The polaron is bound by 9.6 meV, and its mass is 0.33.", "Holes, at a point near k = (0.38, 0, 0): the conductivity mass is 0.72, and α uses ⟨√m⟩² = 0.83, over 2 bands. Summed over the polar modes, α is 0.43, and with a mean phonon of 36 meV the length √(ħ/2mω) is 11.3 Å. The polaron is bound by 15.5 meV, and its mass is 0.79. With the band's anisotropy, the coupling is taken to add to the polaron's mass as α = 0.51 would in a round band. By direction and band, the masses run from about 0.21 to 3.8 or more, so one mass stands for them only roughly. None of these numbers for the holes counts as a value, since in r²SCAN another valley at H, or a flat stretch of the band, lies within 0.05 eV of their edge, and the model leaves that out.", "With so narrow a calculated gap, ε∞ and a light band's mass can be far off, and the polarons' values with them.", "The remaining notes are on the crystal's structure and ground state.", "At its size, the gap in r²SCAN is typically 20 to 40% too narrow, by our tests, and can be under half the real one."]}, "run_times": {"this_property": ["r²SCAN DFPT Γ-point phonons, permittivity and Born charges with their ground state (14 atoms, 5×5×5 k-mesh, further k-points of its own for the field's response): 54 s on 16 vCPUs (AMD EPYC).", "r²SCAN single point with band energies, 2 runs (14 atoms, 4×4×4 k-mesh): 9 s (bands at 50 k-points) and 10 s (bands at 49 k-points) on 16 vCPUs (AMD EPYC).", "r²SCAN single point with band energies, 3 runs (14 atoms, 4×4×4 k-mesh): from 9 s (bands at 1 k-point) to 26 s (bands at 2 k-points) on 4 vCPUs, summing to 60 s.", "Together these used 23 vCPU-minutes."]}}